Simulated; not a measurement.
{"formula": "Ba(AsF6)2", "space_group": "P1", "property": "band gap under pressure", "method": {"name": "r²SCAN+rVV10, from cells of slightly less and more volume with the shape and atoms relaxed, at 0 K", "program": "dft", "known_error": "In our tests of r²SCAN on nine mostly stiff crystals without moments, the gap's dE/d ln V was on average 1.0 eV from the measured one and its dE/dP 7 meV per GPa, though a soft crystal's error per GPa can be many times that."}, "notes": ["Its molecules, chains or layers are only weakly bound to one another, so the modulus, and any slope per GPa, is rough.", "The remaining notes are on the crystal's structure and ground state.", "The gap of a halide in r²SCAN+rVV10 is typically 25 to 35% too narrow, by our tests."], "caution": "Some of these results are doubtful; see the notes after them.", "structure": {"cell": {"a": 4.907, "b": 5.307, "c": 9.556, "alpha": 76.6, "beta": 74.54, "gamma": 62.52}, "sites": [["Ba", "1a", 0, 0, 0], ["As", "1a", 0.4859, 0.5433, 0.2646], ["As", "1a", 0.9002, 0.6747, 0.7371], ["F", "1a", 0.0508, 0.512, 0.9065], ["F", "1a", 0.1001, 0.8836, 0.7138], ["F", "1a", 0.0845, 0.7476, 0.2861], ["F", "1a", 0.2105, 0.407, 0.652], ["F", "1a", 0.4546, 0.4612, 0.0965], ["F", "1a", 0.4509, 0.2412, 0.3538], ["F", "1a", 0.5191, 0.8523, 0.1496], ["F", "1a", 0.5228, 0.6446, 0.4104], ["F", "1a", 0.5892, 0.9331, 0.8489], ["F", "1a", 0.6913, 0.4653, 0.7942], ["F", "1a", 0.7356, 0.8453, 0.5885], ["F", "1a", 0.8889, 0.3548, 0.2093]], "relaxed_in": "r²SCAN+rVV10", "starting_structure": "a guess, made by putting other elements into another crystal's structure, and relaxing or resizing it with learned potentials"}, "values": {"gap_slope_with_pressure_meV_per_GPa": -13.0, "gap_slope_with_log_volume_eV": 0.25, "least_direct_gap_slope_with_log_volume_eV": -0.1, "hydrostatic_bulk_modulus_GPa": 19.3}, "ground_state": {"method": "r²SCAN+rVV10", "program": "dft", "energy_above_hull_meV_per_atom": 0, "band_gap_eV": 6.42, "magnetic_order": "none"}, "notes_on_the_results": {"notes": ["With 2% less and more volume (steps of 0.02 in ln V), and the shape and atoms relaxed, the pressure changes by +0.43 and −0.34 GPa, which is a bulk modulus of 19.3 GPa. Each 1% of volume changes a by 0.29%, b by 0.29% and c by 0.45%, and the angles too.", "The r²SCAN+rVV10 gap changes by −4 meV when squeezed and by +6 meV when stretched, so dE/d ln V is 0.25 eV and dE/dP is −13.0 meV per GPa.", "The least direct gap changes by +4 meV when squeezed and by 0 meV when stretched, so its dE/d ln V is −0.10 eV and its dE/dP is 5.0 meV per GPa. The two sides differ, so that slope is rough.", "A slope of under 1 eV in the volume is within the method's error, so even its sign is unsure."]}, "run_times": {"this_property": ["r²SCAN+rVV10 relaxation in a fixed cell, 11 runs (15 atoms, 192 k-points): from 22 s (1 step) to 57 s (5 steps) on 16 vCPUs (AMD EPYC), summing to 7.8 min.", "r²SCAN+rVV10 single point with band energies, 3 runs (15 atoms, 60 k-points, bands at 52 k-points): 12 to 16 s each on 16 vCPUs (AMD EPYC), summing to 44 s.", "Together these used 2.3 vCPU-hours."]}}